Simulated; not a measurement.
{"formula": "TlAgTe", "space_group": "Pnma", "property": "point defect", "of": {"defect": "interstitial H"}, "method": {"name": "r²SCAN+rVV10 supercell at one k-point, searched from several starting structures in PBEsol, corrected for its size, and set against HSE06's band edges", "program": "VASP 6.6.1, with our DFT code for the band edges and the permittivity, and pydefect 0.10.1 for the correction", "known_error": "Hydrogen's levels were 0.07 eV from measured ones on average in eight semiconductors; formation energies were 0.5 eV off for Schottky and Frenkel pairs, nearly all in halides, and a like calculation of neutral oxygen vacancies was 0.8 eV off."}, "notes": ["Charges from +1 to −1 were calculated, in a supercell of 48 atoms whose images lie 11.7 Å apart. There, at one mean-value k-point, away from Γ, VASP relaxed eleven defect structures with PBEsol, and then, with r²SCAN+rVV10, the best at each charge that the defect held. A relaxation stops, often at its first step in the second functional, once it is predicted to gain under 4 meV more in the first or 8 meV in the second, and that gain is counted. One that runs out of steps may have up to 50 meV left. The size correction (after Kumagai and Oba) uses a static permittivity of 30 to 44 by axis.", "H₂ is taken as no richer than at 1000 K and 1 bar, and all else is at 0 K.", "Only its likeliest places were calculated, so a lower one may have been missed. Only the nearest neighbours are listed, so longer bonds may be left out.", "The remaining notes are on the crystal's structure and ground state.", "r²SCAN+rVV10 puts Cu's and Ag's filled d levels too high, so such a compound's gap is typically 0.6 to 1.1 eV too narrow, and can close.", "With spin–orbit coupling a gap in r²SCAN+rVV10 is usually too narrow, so it needn't be nearer the real one than the gap without."], "structure": {"cell": {"a": 8.696, "b": 4.885, "c": 7.823}, "sites": [["Tl", "4c", 0.0144, 0.25, 0.1761], ["Ag", "4c", 0.335, 0.25, 0.916], ["Te", "4c", 0.1842, 0.25, 0.6013]], "relaxed_in": "r²SCAN+rVV10", "starting_structure": "a measured one from the Crystallography Open Database"}, "values": {"host_band_gap_eV": 1.08, "stable_charges": [1, -1], "transition_levels": [{"charges": "+1/-1", "above_valence_band_eV": 0.73, "below_conduction_band_eV": 0.36}], "formation_energy_with_fermi_level_at_valence_band_top_eV": {"+1": 1.07, "-1": 2.53}, "formation_energy_with_fermi_level_in_mid_gap_eV": 1.62, "growth_for_these_energies": {"favours_the_defect": "most", "chemical_potentials_from_elements_at_0_K_eV": {"H": -0.71}, "in_equilibrium_with": ["H₂ gas at 1000 K and 1 bar"]}}, "ground_state": {"method": "r²SCAN+rVV10", "program": "our DFT code", "energy_above_hull_meV_per_atom": 0, "magnetic_order": "none"}, "repeats": [{"of": "the study of a defect", "report": ["With r²SCAN+rVV10, our DFT code recomputed the charge states that are stable or nearly so, on VASP's structures, with its own PAW files and elemental energies. The conditions of growth, the permittivity and HSE06's shift of the band edges weren't recomputed. Our DFT code's orbitals weren't examined, so VASP's runs decide which states count, and which of them move with a band edge. VASP's values are in brackets. Counting from the valence-band top, it has (+1/−1) at 0.73 eV (0.73 eV). The defect's formation energy in mid-gap is 1.61 eV (1.62 eV), and its cost as H⁺ at the valence-band top is 1.07 eV (1.07 eV)."], "run_times": {"this_calculation": ["Our DFT code, r²SCAN+rVV10 single point, 4 runs (1 k-point): from 48 s (48 atoms) to 1.9 min (49 atoms, spin-polarised) on 4 vCPUs (Intel Xeon), summing to 4.6 min.", "pydefect, finite-size charge corrections, 2 runs: 2 to 3 s each on 4 vCPUs (AMD EPYC).", "Our DFT code, r²SCAN+rVV10 single point with band energies (12 atoms, 72 k-points, bands at 4 k-points): 29 s on 4 vCPUs (Intel Xeon).", "Our DFT code, r²SCAN+rVV10 single point with band energies (12 atoms, 72 k-points, bands at 26 k-points): 12 s on 16 vCPUs (Intel Xeon).", "Together these used 24 vCPU-minutes."]}}], "notes_on_the_results": {"notes": ["Aligned by the mean electrostatic potential, HSE06's valence-band top lies 0.23 eV below r²SCAN+rVV10's, and its conduction-band bottom 0.03 eV above r²SCAN+rVV10's, whose gap is 0.83 eV with the supercell's settings. These values leave out spin–orbit coupling, which narrows the ground state's gap by 0.25 eV. Unless it is said below, a deep level stays put while those edges move, so its depth changes by that edge's shift.", "The level (+1/−1) takes more than one electron at once (negative U), and there the charge 0 lies 0.36 eV higher by a hydrogen-like estimate.", "At a charge of +1, it has 1 Te at 1.75 Å and 1 Ag at 2.08 Å. At a charge of −1, it has 1 Ag at 1.90 Å and 2 Tl at 2.24 Å."]}, "run_times": {"this_property": ["Our DFT code, r²SCAN single point, 2 runs (12 atoms): 9 s (45 k-points) and 13 s (128 k-points) on 4 vCPUs (Intel Xeon 6975P-C).", "Our DFT code, r²SCAN single point with band energies, 5 runs (12 atoms, 72 k-points): from 12 s (bands at 10 k-points) to 38 s (bands at 87 k-points) on 4 vCPUs, summing to 1.9 min.", "Our DFT code, HSE06 single point with band energies (12 atoms, 54 k-points, bands at 8 k-points): 5.2 min on 16 vCPUs (AMD EPYC).", "Our DFT code, HSE06 single point (12 atoms, 54 k-points): 2.1 min on 16 vCPUs (AMD EPYC).", "Our DFT code, r²SCAN single point with band energies (12 atoms, 72 k-points, bands at 4 k-points): 17 s on 4 vCPUs (AMD EPYC).", "Our DFT code, r²SCAN DFPT Γ-point phonons, permittivity and Born charges with their ground state (12 atoms, 72 k-points, 270-point k-mesh for the density and further k-points of its own for the field's response): 3.3 min on 16 vCPUs (AMD EPYC).", "pydefect, finite-size charge corrections, 11 runs: 2 to 3 s each on 4 vCPUs (AMD EPYC), summing to 27 s.", "Its runs, timed or not, include those on the perfect crystal, and any on an element, but not those behind its hull of competing phases."]}}